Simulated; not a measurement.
{"formula": "Al(IO3)3", "space_group": "P6_3", "property": "surface energy and band edges", "of": {"face": "(1 1 -2 0)", "termination": "O, with IO at 0.71 Å, half a plane of O at 0.84 Å, O at 1.17 Å, 2 I at 2.32 Å, half a plane of O at 2.46 Å, O at 2.75 Å, O at 2.89 Å and O at 3.48 Å beneath it as cut"}, "method": {"name": "r²SCAN on a slab, with HSE06 for the band edges that are marked so", "program": "dft", "known_error": "In our tests on ten faces, ionisation energies were on average 0.4 eV off in HSE06 and 0.8 in r²SCAN, and up to 1.1 and 1.7 too low (MgO), and seven faces' affinities 0.3 and 0.4 eV off on average, and up to 0.9 and 1.2; the surface energy is untested."}, "notes": ["The band edges are the crystal's own, and leave out the face's states in the gap.", "The cut isn't flat, but goes round some atoms.", "The cut breaks 4.9 Al–O (1.91 Å) bonds per nm², for the two new faces together.", "The slab is bare and stoichiometric. A learned potential (PET-OMat) chose its cut and starting positions, from which r²SCAN relaxed it, with its middle held. A reconstruction may have been missed.", "The values leave out spin–orbit coupling.", "The remaining notes are on the crystal's structure and ground state.", "The gap in r²SCAN is typically 20 to 30% too narrow, by our tests."], "caution": "Some of these results are doubtful; see the notes after them.", "structure": {"cell": {"a": 9.018, "c": 5.25}, "sites": [["Al", "2b", "1/3", "2/3", 0], ["I", "6c", 0.0226, 0.3355, 0.6416], ["O", "6c", 0.0423, 0.2161, 0.8982], ["O", "6c", 0.132, 0.5498, 0.7941], ["O", "6c", 0.1935, 0.7103, 0.2218]], "relaxed_in": "r²SCAN", "starting_structure": "a calculated one from the Materials Project", "slab": {"atoms": 130, "thickness_A": 22.5, "surface_cell": {"a": 5.25, "b": 15.62, "gamma": 90.0}}}, "values": {"surface_energy_J_per_m2": 0.57, "ionisation_energy_eV": 8.52, "electron_affinity_eV": 4.53, "ionisation_energy_hse06_eV": 9.25, "electron_affinity_hse06_eV": 4.31, "gap_at_face_eV": 3.23, "filled_surface_states_above_valence_top_eV": 0.77, "tensile_surface_stress_averaged_over_directions_N_per_m": 0.1, "outer_atoms_move_out_from_slab_middle_A": {"O": -1.32}}, "ground_state": {"method": "r²SCAN", "program": "dft", "energy_above_hull_meV_per_atom": 0, "magnetic_order": "none"}, "notes_on_the_results": {"notes": ["Relaxing moves O atoms by up to 1.7 Å, so the values are of a face that has rearranged, and may no longer end as it was cut.", "Another cut of this face gives 0.65 J/m².", "The remaining notes are on the crystal's structure and ground state.", "An estimate puts this formula's other structure higher. It rests on a stored DFT result in the DFT code's r²SCAN+rVV10, shifted by a fit to the scale of the DFT code's r²SCAN. Only the shift depends on a structure that a learned potential relaxed."]}, "run_times": {"this_property": ["The learned potential PET-OMat, first guess at the structure, which DFT may not use (26 atoms): 10 s on 4 vCPUs (Intel Xeon).", "The learned potential PET-OMat, screening and relaxations of candidate slabs, 5 runs: from 2.8 min (at most 128 atoms, 1 face) to 14 min (at most 200 atoms, 5 faces) on 16 vCPUs (AMD EPYC), summing to 33 min.", "r²SCAN relaxation in a fixed cell (52 atoms, 8 k-points, cell with vacuum, 8 steps): 2.8 min on 4 vCPUs (Intel Xeon 6975P-C).", "r²SCAN relaxation in a fixed cell (78 atoms, 8 k-points, cell with vacuum, 7 steps): 6 s on one H100 GPU.", "r²SCAN single point (52 atoms, 12 k-points, cell with vacuum): 4 s on one H100 GPU.", "r²SCAN single point, 4 runs: from 13 s (26 atoms, 48 k-points) to 2.4 min (78 atoms, 8 k-points, cell with vacuum) on 4 vCPUs, summing to 3.4 min.", "r²SCAN relaxation in a fixed cell, 4 runs (8 k-points, cell with vacuum): from 34 s (78 atoms, 7 steps) to 2.9 min (130 atoms, 8 steps) on 16 vCPUs, summing to 6.6 min.", "r²SCAN single point, 13 runs: from 8 s (52 atoms, 6 k-points, cell with vacuum) to 58 min (156 atoms, 36 k-points, cell with vacuum) on 16 vCPUs, summing to 71 min.", "r²SCAN single point (26 atoms, 45 k-points): 19 s on 4 vCPUs (Intel Xeon).", "r²SCAN single point with band energies, 3 runs (bands at 18 k-points, cell with vacuum): from 2.3 min (78 atoms, 12 k-points) to 5.2 min (130 atoms, 8 k-points) on 16 vCPUs, summing to 9.8 min.", "r²SCAN single point with band energies, 2 runs (26 atoms, bands at 1 k-point): 12 s (16 k-points) and 19 s (36 k-points) on 4 vCPUs (Intel Xeon).", "HSE06 single point with band energies (26 atoms, 16 k-points, bands at 2 k-points): 33 s on 16 vCPUs (AMD EPYC).", "HSE06 single point, 3 runs (cell with vacuum): from 54 s (52 atoms, 6 k-points) to 1.7 min (78 atoms, 3 k-points) on 16 vCPUs (AMD EPYC), summing to 3.8 min.", "Together these used 33 vCPU-hours and 10 s of an H100.", "These runs were for 5 cuts of its faces together."]}}